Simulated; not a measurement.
{"material": "SrHf₀.₅Ti₀.₅O₃/PbTiO₃ on Sr₀.₅Pb₀.₅TiO₃(001)", "family": "junctions of perovskite oxides", "design": {"substrate": "Sr0.5Pb0.5TiO3", "face": "001", "first": "SrHf0.5Ti0.5O3", "second": "PbTiO3"}, "junction": "SrHf₀.₅Ti₀.₅O₃/PbTiO₃ on Sr₀.₅Pb₀.₅TiO₃(001)", "structure": "perovskite", "substrate": "Sr₀.₅Pb₀.₅TiO₃", "face": "(001)", "method": {"program": "dft", "version": "0.2.0 for most permittivities and relaxations of superlattices", "settings": "PAW at 520 eV. Each layer is relaxed in r²SCAN as a strained bulk crystal. Its band edges are those of a dielectric-dependent hybrid, which is PBE0 with its share of exact exchange set once to the inverse of the layer's electronic permittivity in r²SCAN. r²SCAN adds the shifts from a finer k-mesh and from spin–orbit coupling. The potentials at the atoms of an r²SCAN superlattice line up the two layers, whose middles are held while the interfaces relax, and the barriers are the mean of its two interfaces'."}, "check_against_measurements": {"summary": "The barrier for holes was compared with five measured junctions (Schafranek et al., 2011; Treske et al., 2015; Baniecki et al., 2017; Kim et al., 2019; Hoffmann et al., 2026), which are too few for a verdict. Two of the five are photoemission values that their authors think 0.3 and 0.4 eV too small, and two more junctions were left out since laboratories disagree. Its mean error was 0.58 eV in a value, more than the measured values' mean size of 0.34 eV, and 0.43 eV in a change between two junctions, which beats predicting no change (0.73 eV) only through one of the five. Two barriers calculated as 1.1 eV were measured as 0.16 and 0.30 eV, and one calculated as −0.54 eV as 0.15 eV. HSE06, which hadn't been chosen beforehand, did better on the same five, with 0.37 eV in a value and 0.16 eV in a change. The barrier for electrons did worse than predicting no change, with a mean error of 1.2 eV on six junctions, whose values were derived from valence offsets and gaps, or from tunnelling fits that their authors call underestimates (Kim et al., 2017 and 2019; Cho et al., 2021). Alloys and the gaps are unchecked.", "properties": {"barrier for holes": {"bar": "missed, with too few cases, an error in a change of 0.43 eV, against a bar of 0.35 and 0.73 for predicting no change, and an error in a value of 0.58 eV, against a bar of 0.17", "least_change_taken_as_resolved": "0.75 eV"}}, "failed": {"barrier for electrons": "an error in a change of 0.83 eV, against a bar of 0.13 and 0.27 for predicting no change"}}, "warnings": "An alloy is one small ordered cell, the interfaces are undoped, and the atoms don't vibrate. Whether a layer could be grown, or would relax its strain, separate or take another structure, is untested. Each bulk layer keeps a centre of inversion, so a ferroelectric is calculated unpolarised. The superlattice's free planes can polarise. In five junctions with a titanate, barring their moves in the plane changed the r²SCAN line-up by up to 0.05 eV. Relaxed in the DFT code's r²SCAN, eleven alloys' lattice constants lay from 0.1% below to 0.8% above the interpolated ones, so an alloy's strains can be out by that much. Two B cations in equal amounts are in rock-salt order, whose gap may be far from a random alloy's. The layers share an AO plane at one interface and a BO₂ plane at the other, and the barriers are the mean of the two. Those planes leave no charge even where the cations' valences differ, so any electron gas is left out.", "definitions": "The barrier for electrons is the second layer's conduction edge less the first's, and that for holes is the first's valence edge less the second's. Of the four methods, the last is the result, and the only one that the check against measurements speaks of. The substrate only sets the lattice in the plane. Strain is positive under tension, against a lattice that in an alloy is interpolated linearly between calculated ones.", "barriers_from_the_first_layer_into_the_second_eV": {"r²SCAN": {"electrons": -0.717, "holes": -0.734}, "HSE06": {"electrons": -0.728, "holes": -1.044}, "dielectric-dependent hybrid": {"electrons": -0.988, "holes": -1.336}, "that hybrid with spin–orbit coupling": {"electrons": -1.001, "holes": -1.332}}, "calculated_alignment": "straddling (type I)", "layers": [{"material": "SrHf₀.₅Ti₀.₅O₃", "is_an_ordered_model_of_an_alloy": true, "strains_along_the_cell_vectors_in_the_plane_percent": [-1.91, -1.91], "principal_strains_in_the_plane_percent": [-1.91, -1.91], "strain_along_the_growth_percent": 1.98, "mean_bonds_A": {"Hf–O": 2.06, "Ti–O": 1.957}, "mean_B_O_B_angles_degrees": {"in the plane": 158.8, "across the plane": 179.9}, "electronic_permittivity_r2scan": 4.76, "share_of_exact_exchange": 0.21, "orbitals_of_the_edges_r2scan": {"valence": {"O 2p": 0.994}, "conduction": {"O 2p": 0.042, "Hf 5d": 0.229, "Ti 3d": 0.728}}, "gap_eV": {"r²SCAN": 3.296, "HSE06": 4.429, "dielectric-dependent hybrid": 4.803, "that hybrid with spin–orbit coupling": 4.778}, "structure_before_relaxing_A": {"symbols": ["O", "O", "O", "O", "O", "O", "O", "O", "O", "O", "O", "O", "Hf", "Ti", "Ti", "Hf", "Sr", "Sr", "Sr", "Sr"], "cell": [[5.544, 0.0, 0.0], [0.0, 5.544, 0.0], [0.0, 0.0, 8.086064]], "positions": [[1.2474, 1.5246, -0.202155], [4.0194, 1.2474, 0.202155], [1.5246, 4.2966, -0.202155], [4.2966, 4.0194, 0.202155], [0.277195, 0.0, 2.021516], [2.494805, 2.772, 2.021516], [1.5246, 1.2474, 4.245187], [4.2966, 1.5246, 3.840877], [1.2474, 4.0194, 4.245187], [4.0194, 4.2966, 3.840877], [-0.277195, 0.0, 6.064548], [3.049195, 2.772, 6.064548], [0.0, 0.0, 0.0], [2.772, 2.772, 0.0], [0.0, 0.0, 4.043032], [2.772, 2.772, 4.043032], [2.772, 0.0, 2.021516], [0.0, 2.772, 2.021516], [2.772, 0.0, 6.064548], [0.0, 2.772, 6.064548]]}, "structure_after_relaxing_A": {"symbols": ["O", "O", "O", "O", "O", "O", "O", "O", "O", "O", "O", "O", "Hf", "Ti", "Ti", "Hf", "Sr", "Sr", "Sr", "Sr"], "cell": [[5.544, 0.0, 0.0], [0.0, 5.544, 0.0], [0.000322, -0.000392, 8.151268]], "positions": [[1.167269, 1.684556, 8.150392], [3.859041, 1.16693, 0.000622], [1.685281, 4.376678, 8.150646], [4.377053, 3.859053, 0.000876], [0.001214, 2.4e-05, 2.082184], [2.770947, 2.77178, 1.99345], [1.605214, 1.086857, 4.07651], [4.45712, 1.604874, 4.075012], [1.087202, 3.938734, 4.076256], [3.939108, 4.456752, 4.074758], [5.543108, -0.000416, 6.069084], [2.773375, 2.771829, 6.157818], [0.0, 0.0, 0.0], [2.772, 2.772, 0.0], [0.000161, -0.000196, 4.075634], [2.772161, 2.771804, 4.075634], [2.771913, -0.000112, 2.037785], [0.000248, 2.771916, 2.037849], [2.772409, -0.00028, 6.113483], [7.4e-05, 2.771692, 6.113419]]}}, {"material": "PbTiO₃", "is_an_ordered_model_of_an_alloy": false, "strains_along_the_cell_vectors_in_the_plane_percent": [-0.36, -0.36], "principal_strains_in_the_plane_percent": [-0.36, -0.36], "strain_along_the_growth_percent": 0.4, "mean_bonds_A": {"Ti–O": 1.968}, "mean_B_O_B_angles_degrees": {"in the plane": 172.5, "across the plane": 177.8}, "electronic_permittivity_r2scan": 7.59, "share_of_exact_exchange": 0.132, "orbitals_of_the_edges_r2scan": {"valence": {"O 2p": 0.732, "Pb 6s": 0.266}, "conduction": {"Ti 3d": 0.999}}, "gap_eV": {"r²SCAN": 1.846, "HSE06": 2.657, "dielectric-dependent hybrid": 2.478, "that hybrid with spin–orbit coupling": 2.444}, "structure_before_relaxing_A": {"symbols": ["O", "O", "O", "O", "O", "O", "O", "O", "O", "O", "O", "O", "Ti", "Ti", "Ti", "Ti", "Pb", "Pb", "Pb", "Pb"], "cell": [[5.544, 0.0, 0.0], [0.0, 5.544, 0.0], [0.0, 0.0, 7.88602]], "positions": [[1.2474, 1.5246, -0.197143], [4.0194, 1.2474, 0.197143], [1.5246, 4.2966, -0.197143], [4.2966, 4.0194, 0.197143], [0.277211, 0.0, 1.971505], [2.494789, 2.772, 1.971505], [1.5246, 1.2474, 4.140153], [4.2966, 1.5246, 3.745868], [1.2474, 4.0194, 4.140153], [4.0194, 4.2966, 3.745868], [-0.277211, 0.0, 5.914515], [3.049211, 2.772, 5.914515], [0.0, 0.0, 0.0], [2.772, 2.772, 0.0], [0.0, 0.0, 3.94301], [2.772, 2.772, 3.94301], [2.772, 0.0, 1.971505], [0.0, 2.772, 1.971505], [2.772, 0.0, 5.914515], [0.0, 2.772, 5.914515]]}, "structure_after_relaxing_A": {"symbols": ["O", "O", "O", "O", "O", "O", "O", "O", "O", "O", "O", "O", "Ti", "Ti", "Ti", "Ti", "Pb", "Pb", "Pb", "Pb"], "cell": [[5.544, 0.0, 0.0], [0.0, 5.544, 0.0], [0.0, -0.006026, 7.900674]], "positions": [[1.297038, 1.468913, 7.87522], [4.069038, 1.297062, 0.025454], [1.474962, 4.240913, 7.87522], [4.246962, 4.069062, 0.025454], [0.037801, -0.001506, 1.975169], [2.734199, 2.770494, 1.975169], [1.474962, 1.294049, 3.975791], [4.246962, 1.471925, 3.924883], [1.297038, 4.066049, 3.975791], [4.069038, 4.243925, 3.924883], [5.506199, -0.004519, 5.925506], [2.809801, 2.767481, 5.925506], [0.0, 0.0, -0.0], [2.772, 2.772, 0.0], [0.0, -0.003013, 3.950337], [2.772, 2.768987, 3.950337], [2.769067, -0.001506, 1.975169], [0.002933, 2.770494, 1.975169], [2.774933, -0.004519, 5.925506], [-0.002933, 2.767481, 5.925506]]}}], "superlattice": {"thicknesses_A": {"PbTiO₃": 21.7, "SrHf₀.₅Ti₀.₅O₃": 26.5}, "atoms_held": [1, 3, 6, 8, 11, 14, 17, 20, 23, 26, 29, 31, 34, 36, 39, 42, 45, 48, 51, 53, 56, 59, 63, 66, 70, 73, 76, 79, 82, 85, 89, 92, 95, 98, 102, 105, 108, 111, 115, 118], "structure_before_relaxing_A": {"symbols": ["O", "O", "O", "O", "O", "O", "O", "O", "O", "O", "O", "O", "O", "O", "O", "O", "O", "O", "O", "O", "O", "O", "O", "O", "O", "O", "O", "O", "O", "O", "O", "O", "O", "Ti", "Ti", "Ti", "Ti", "Ti", "Ti", "Ti", "Ti", "Ti", "Ti", "Ti", "Pb", "Pb", "Pb", "Pb", "Pb", "Pb", "Pb", "Pb", "Pb", "Pb", "Pb", "O", "O", "O", "O", "O", "O", "O", "O", "O", "O", "O", "O", "O", "O", "O", "O", "O", "O", "O", "O", "O", "O", "O", "O", "O", "O", "O", "O", "O", "O", "O", "O", "O", "O", "O", "O", "O", "O", "O", "Hf", "Hf", "Hf", "Ti", "Ti", "Ti", "Ti", "Ti", "Ti", "Ti", "Hf", "Hf", "Hf", "Sr", "Sr", "Sr", "Sr", "Sr", "Sr", "Sr", "Sr", "Sr", "Sr", "Sr", "Sr", "Sr"], "cell": [[5.544, 0.0, 0.0], [0.0, 5.544, 0.0], [0.001047, -0.017846, 48.218474]], "positions": [[1.298084, 1.457093, 48.19302], [1.297038, 1.468913, 7.87522], [1.297038, 1.462887, 15.775894], [4.069038, 1.291036, 7.926128], [4.069038, 1.28501, 15.826802], [1.476008, 4.229093, 48.19302], [1.474962, 4.240913, 7.87522], [1.474962, 4.234887, 15.775894], [4.246962, 4.063036, 7.926128], [4.246962, 4.05701, 15.826802], [0.037801, 5.542494, 1.975169], [0.037801, 5.536468, 9.875843], [0.037801, 5.530442, 17.776517], [2.734199, 2.770494, 1.975169], [2.734199, 2.764468, 9.875843], [2.734199, 2.758442, 17.776517], [1.474962, 1.294049, 3.975791], [1.474962, 1.288023, 11.876465], [1.474962, 1.281997, 19.777139], [4.246962, 1.471925, 3.924883], [4.246962, 1.465899, 11.825557], [4.246962, 1.459873, 19.726231], [1.297038, 4.066049, 3.975791], [1.297038, 4.060023, 11.876465], [1.297038, 4.053997, 19.777139], [4.069038, 4.243925, 3.924883], [4.069038, 4.237899, 11.825557], [4.069038, 4.231873, 19.726231], [5.506199, 5.539481, 5.925506], [5.506199, 5.533455, 13.82618], [2.809801, 2.767481, 5.925506], [2.809801, 2.761455, 13.82618], [2.809801, 2.755429, 21.726854], [-0.0, -0.0, -0.0], [5.544, 5.537974, 7.900674], [5.544, 5.531948, 15.801348], [2.772, 2.765974, 7.900674], [2.772, 2.759948, 15.801348], [5.544, 5.540987, 3.950337], [5.544, 5.534961, 11.851011], [5.544, 5.528935, 19.751685], [2.772, 2.768987, 3.950337], [2.772, 2.762961, 11.851011], [2.772, 2.756935, 19.751685], [2.769067, 5.542494, 1.975169], [2.769067, 5.536468, 9.875843], [2.769067, 5.530442, 17.776517], [0.002933, 2.770494, 1.975169], [0.002933, 2.764468, 9.875843], [0.002933, 2.758442, 17.776517], [2.774933, 5.539481, 5.925506], [2.774933, 5.533455, 13.82618], [5.541067, 2.767481, 5.925506], [5.541067, 2.761455, 13.82618], [5.541067, 2.755429, 21.726854], [1.167027, 1.668278, 23.763794], [1.167349, 1.667886, 31.915062], [1.167671, 1.667494, 40.06633], [3.859121, 1.15026, 23.765292], [3.859444, 1.149868, 31.916561], [3.859765, 1.149476, 40.067829], [3.859041, 1.16693, 0.000622], [1.685039, 4.3604, 23.764048], [1.685361, 4.360008, 31.915317], [1.685683, 4.359616, 40.066585], [4.377134, 3.842383, 23.765546], [4.377456, 3.841991, 31.916814], [4.377778, 3.841599, 40.068082], [4.377053, 3.859053, 0.000876], [0.001294, 5.527354, 25.846854], [0.001616, 5.526962, 33.998122], [0.001938, 5.52657, 42.14939], [2.771027, 2.75511, 25.75812], [2.77135, 2.754718, 33.909388], [2.771671, 2.754326, 42.060656], [1.605294, 1.070187, 27.84118], [1.605616, 1.069795, 35.992448], [1.605938, 1.069403, 44.143716], [4.4572, 1.588204, 27.839683], [4.457523, 1.587812, 35.99095], [4.457844, 1.58742, 44.142218], [1.087282, 3.922064, 27.840927], [1.087604, 3.921672, 35.992194], [1.087926, 3.92128, 44.143462], [3.939188, 4.440082, 27.839429], [3.93951, 4.43969, 35.990696], [3.939832, 4.439298, 44.141964], [5.542866, 5.527306, 21.682486], [5.543188, 5.526914, 29.833755], [5.54351, 5.526522, 37.985022], [5.543832, 5.52613, 46.136291], [2.773456, 2.755159, 29.922488], [2.773778, 2.754767, 38.073756], [2.7741, 2.754375, 46.225024], [5.54408, 5.52733, 23.76467], [5.544402, 5.526938, 31.915939], [5.544724, 5.526546, 40.067206], [2.77208, 2.75533, 23.76467], [2.772402, 2.754938, 31.915939], [2.772724, 2.754546, 40.067206], [2.772, 2.772, 0.0], [5.544242, 5.527134, 27.840305], [5.544564, 5.526742, 35.991573], [5.544886, 5.52635, 44.142841], [2.772242, 2.755134, 27.840305], [2.772564, 2.754742, 35.991573], [2.772886, 2.75435, 44.142841], [2.771994, 5.527218, 25.802456], [2.772316, 5.526826, 33.953724], [2.772637, 5.526434, 42.104992], [5.544328, 2.755246, 25.80252], [5.54465, 2.754854, 33.953788], [0.000972, 2.754462, 42.105056], [2.772168, 5.527442, 21.726886], [2.77249, 5.52705, 29.878154], [2.772812, 5.526658, 38.029422], [2.773134, 5.526266, 46.18069], [5.544154, 2.755022, 29.87809], [5.544476, 2.75463, 38.029358], [5.544799, 2.754238, 46.180626]]}, "structure_after_relaxing_A": {"symbols": ["O", "O", "O", "O", "O", "O", "O", "O", "O", "O", "O", "O", "O", "O", "O", "O", "O", "O", "O", "O", "O", "O", "O", "O", "O", "O", "O", "O", "O", "O", "O", "O", "O", "Ti", "Ti", "Ti", "Ti", "Ti", "Ti", "Ti", "Ti", "Ti", "Ti", "Ti", "Pb", "Pb", "Pb", "Pb", "Pb", "Pb", "Pb", "Pb", "Pb", "Pb", "Pb", "O", "O", "O", "O", "O", "O", "O", "O", "O", "O", "O", "O", "O", "O", "O", "O", "O", "O", "O", "O", "O", "O", "O", "O", "O", "O", "O", "O", "O", "O", "O", "O", "O", "O", "O", "O", "O", "O", "O", "Hf", "Hf", "Hf", "Ti", "Ti", "Ti", "Ti", "Ti", "Ti", "Ti", "Hf", "Hf", "Hf", "Sr", "Sr", "Sr", "Sr", "Sr", "Sr", "Sr", "Sr", "Sr", "Sr", "Sr", "Sr", "Sr"], "cell": [[5.544, 0.0, 0.0], [0.0, 5.544, 0.0], [0.001047, -0.017846, 48.218474]], "positions": [[1.342447, 1.360576, 48.114297], [1.297038, 1.468913, 7.87522], [1.414999, 1.38514, 15.786092], [4.069038, 1.291036, 7.926128], [4.181714, 1.341048, 15.81579], [1.426121, 4.131776, 48.119098], [1.474962, 4.240913, 7.87522], [1.484676, 4.190365, 15.776142], [4.246962, 4.063036, 7.926128], [4.264565, 4.081085, 15.820067], [0.007403, 5.445478, 1.935531], [0.037801, 5.536468, 9.875843], [0.104512, 5.509739, 17.778944], [2.752773, 2.67424, 1.936129], [2.734199, 2.764468, 9.875843], [2.849166, 2.738415, 17.784155], [1.41195, 1.298779, 3.940245], [1.474962, 1.288023, 11.876465], [1.483777, 1.313475, 19.787568], [4.136539, 1.306536, 3.9072], [4.246962, 1.465899, 11.825557], [4.225615, 1.381381, 19.775402], [1.354395, 4.065847, 3.938498], [1.297038, 4.060023, 11.876465], [1.43723, 4.137925, 19.785738], [4.170768, 4.081214, 3.908194], [4.069038, 4.237899, 11.825557], [4.197269, 4.143422, 19.764436], [5.503559, 5.466758, 5.912437], [5.506199, 5.533455, 13.82618], [2.802162, 2.69794, 5.911874], [2.809801, 2.761455, 13.82618], [2.863563, 2.764144, 21.752095], [0.007243, 0.093707, -0.092771], [5.544, 5.537974, 7.900674], [5.456989, 5.545021, 15.797061], [2.772, 2.765974, 7.900674], [2.683249, 2.775525, 15.807533], [5.5546, 5.652118, 3.912985], [5.544, 5.534961, 11.851011], [5.454353, 5.550042, 19.749477], [2.78076, 2.878025, 3.929571], [2.772, 2.762961, 11.851011], [2.657887, 2.771459, 19.789921], [2.799594, 5.767915, 1.939432], [2.769067, 5.536468, 9.875843], [2.572564, 5.579947, 17.77809], [0.019399, 3.002741, 1.939548], [0.002933, 2.764468, 9.875843], [-0.225748, 2.810071, 17.780145], [2.797186, 5.702066, 5.915111], [2.774933, 5.533455, 13.82618], [5.555088, 2.934976, 5.915774], [5.541067, 2.761455, 13.82618], [5.390025, 2.795852, 21.71763], [1.201992, 1.650236, 23.800486], [1.167349, 1.667886, 31.915062], [1.167578, 1.667953, 40.071031], [3.870649, 1.152303, 23.781299], [3.859444, 1.149868, 31.916561], [3.859678, 1.148001, 40.072219], [4.093985, 1.271117, -0.078191], [1.705413, 4.366359, 23.779557], [1.685361, 4.360008, 31.915317], [1.687695, 4.35983, 40.071799], [4.385461, 3.842433, 23.81585], [4.377456, 3.841991, 31.916814], [4.379428, 3.839912, 40.072694], [4.219089, 4.047315, -0.084614], [0.010368, 5.528298, 25.860241], [0.001616, 5.526962, 33.998122], [0.003394, 5.52404, 42.161418], [2.772684, 2.758783, 25.767275], [2.77135, 2.754718, 33.909388], [2.773099, 2.751272, 42.067285], [1.605234, 1.073256, 27.850874], [1.605616, 1.069795, 35.992448], [1.609355, 1.063052, 44.160047], [4.455407, 1.586774, 27.846884], [4.457523, 1.587812, 35.99095], [4.465399, 1.586977, 44.157848], [1.088976, 3.922811, 27.85177], [1.087604, 3.921672, 35.992194], [1.087168, 3.917828, 44.16209], [3.94212, 4.439142, 27.845801], [3.93951, 4.43969, 35.990696], [3.940003, 4.441015, 44.158399], [5.551739, 5.496214, 21.708965], [5.543184, 5.527593, 29.837793], [5.54351, 5.526522, 37.985022], [5.53625, 5.507865, 46.177727], [2.775188, 2.756081, 29.926652], [2.773778, 2.754767, 38.073756], [2.784293, 2.726981, 46.217743], [5.539699, 5.531178, 23.782136], [5.544402, 5.526938, 31.915939], [5.545576, 5.526252, 40.074124], [2.751888, 2.762372, 23.786184], [2.772402, 2.754938, 31.915939], [2.773674, 2.754088, 40.069119], [2.781328, 2.866303, -0.050417], [5.546319, 5.526911, 27.848143], [5.544564, 5.526742, 35.991573], [5.546277, 5.530533, 44.161222], [2.772921, 2.756704, 27.849195], [2.772564, 2.754742, 35.991573], [2.775057, 2.756926, 44.145453], [2.774825, 5.532974, 25.808869], [2.772316, 5.526826, 33.953724], [2.774093, 5.526892, 42.118142], [5.541975, 2.753229, 25.819203], [5.54465, 2.754854, 33.953788], [0.002821, 2.755305, 42.118081], [2.727116, 5.545864, 21.694546], [2.773554, 5.527751, 29.881851], [2.772812, 5.526658, 38.029422], [2.776856, 5.553291, 46.23249], [5.544516, 2.754851, 29.882893], [5.544476, 2.75463, 38.029358], [5.549359, 2.78581, 46.231451]]}}, "run_times": ["r²SCAN relaxation of a strained layer in the DFT code, 4 runs (20 atoms): 30 to 75 s each on 16 vCPUs (AMD EPYC, Intel Xeon).", "r²SCAN bands and permittivity of a strained layer in the DFT code, 2 runs (20 atoms): 109 to 201 s each on 16 vCPUs (AMD EPYC, Intel Xeon).", "r²SCAN, HSE06, dielectric-dependent hybrid and spin–orbit levels of a strained layer in the DFT code, 2 runs (20 atoms): 150 to 164 s each on 16 vCPUs (AMD EPYC).", "r²SCAN relaxation of the superlattice (120 atoms): 829 s on 16 vCPUs (Intel Xeon)."]}